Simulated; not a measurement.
{"formula": "Sr2CaBi2", "space_group": "P-3m1", "property": "surface energy and band edges", "of": {"face": "(1 0 -1 1)", "termination": "Sr, with Bi at 0.91 Å beneath it as cut"}, "method": {"name": "r²SCAN+rVV10 on a slab, with HSE06 for the band edges that are marked so", "program": "dft", "known_error": "In our tests on ten faces, ionisation energies were on average 0.4 eV off in HSE06 and 0.8 in r²SCAN, and up to 1.1 and 1.7 too low (MgO), and seven faces' affinities 0.3 and 0.4 eV off on average, and up to 0.9 and 1.2; the surface energy is untested."}, "notes": ["The cut breaks 8.4 Sr–Bi (3.30 to 3.68 Å) and 4.2 Ca–Bi (3.52 Å) bonds per nm², besides 8.4 Sr–Ca (3.90 Å) and 2.1 Sr–Sr (4.19 Å) contacts, for the two new faces together.", "The slab is bare and stoichiometric. A learned potential (PET-OMat) chose its cut and starting positions, from which r²SCAN+rVV10 relaxed it, with its middle held. A reconstruction may have been missed.", "The remaining notes are on the crystal's structure and ground state.", "The ground state's two gaps alone don't show whether spin–orbit coupling has inverted the bands.", "Without spin–orbit coupling, the gap in r²SCAN+rVV10 of a compound of Pb, Bi or Po can be far wider than the real one, as it is in PbTe and Bi₂Te₃.", "With spin–orbit coupling a gap in r²SCAN+rVV10 is usually too narrow, unless the bands are inverted, so it needn't be nearer the real one than the gap without."], "caution": "Some of these results are doubtful; see the notes after them.", "structure": {"cell": {"a": 5.554, "c": 7.14}, "sites": [["Sr", "2d", "1/3", "2/3", 0.3107], ["Ca", "1a", 0, 0, 0], ["Bi", "2d", "1/3", "2/3", 0.7955]], "relaxed_in": "r²SCAN+rVV10", "starting_structure": "a guess, made by putting other elements into another crystal's structure, and relaxing or resizing it with learned potentials", "slab": {"atoms": 30, "thickness_A": 23.9, "surface_cell": {"a": 5.55, "b": 9.05, "gamma": 72.1}}}, "values": {"surface_energy_J_per_m2": 0.55, "ionisation_energy_eV": 2.66, "electron_affinity_eV": 2.13, "ionisation_energy_hse06_eV": 2.7, "electron_affinity_hse06_eV": 2.18, "gap_at_face_eV": 0.53, "tensile_surface_stress_averaged_over_directions_N_per_m": 0.8, "outer_atoms_move_out_from_slab_middle_A": {"Sr": -0.13}}, "ground_state": {"method": "r²SCAN+rVV10", "program": "dft", "energy_above_hull_meV_per_atom": 64, "magnetic_order": "none"}, "notes_on_the_results": {"notes": ["The values leave out spin–orbit coupling, which takes the crystal's gap from 0.53 to 0.36 eV, and can move both band edges. If it inverts the bands, the real face may have states that cross the gap."]}, "run_times": {"this_property": ["The learned potential PET-OMat, first guess at the structure, which DFT may not use (5 atoms): 8 s on 4 vCPUs (AMD EPYC).", "The learned potential PET-OMat, screening and relaxations of candidate slabs, 3 runs (at most 128 atoms): from 22 s (1 face) to 1.8 min (13 faces) on 16 vCPUs, summing to 2.6 min.", "r²SCAN+rVV10 relaxation in a fixed cell (10 atoms, 16 k-points, cell with vacuum, 4 steps): 12 s on 4 vCPUs (AMD EPYC).", "r²SCAN+rVV10 relaxation in a fixed cell, 5 runs (cell with vacuum): from 6 s (15 atoms, 16 k-points, 2 steps) to 49 s (50 atoms, 8 k-points, 4 steps) on 16 vCPUs (AMD EPYC), summing to 2.2 min.", "r²SCAN+rVV10 single point, 7 runs: from 5 s (5 atoms, 180 k-points) to 21 s (20 atoms, 9 k-points, cell with vacuum) on 4 vCPUs (AMD EPYC), summing to 82 s.", "r²SCAN+rVV10 single point, 5 runs (cell with vacuum): from 8 s (30 atoms, 6 k-points) to 67 s (50 atoms, 12 k-points) on 16 vCPUs, summing to 2.5 min.", "r²SCAN+rVV10 single point with band energies, 3 runs (cell with vacuum): from 9 s (15 atoms, 36 k-points, bands at 12 k-points) to 2.6 min (50 atoms, 12 k-points, bands at 17 k-points) on 16 vCPUs, summing to 4.3 min.", "r²SCAN+rVV10 single point with band energies, 2 runs (5 atoms, bands at 1 k-point): 5 s (100 k-points) and 5 s (108 k-points) on 4 vCPUs (AMD EPYC).", "HSE06 single point with band energies (5 atoms, 100 k-points, bands at 2 k-points): 13 s on 16 vCPUs (AMD EPYC).", "HSE06 single point, 3 runs (cell with vacuum): from 18 s (10 atoms, 9 k-points) to 84 s (30 atoms, 6 k-points) on 16 vCPUs, summing to 3.0 min.", "Together these used 4.1 vCPU-hours.", "These runs were for 3 cuts of its faces together."]}}